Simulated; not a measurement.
{"material": "amorphous Ge₂₅Se₅₅Te₂₀", "nominal_atomic_percent": {"Ge": 25.0, "Se": 55.0, "Te": 20.0}, "how_its_cells_were_made": "A learned potential (a NEP) cooled 6 melts of about 100 atoms (starting temperature 1200 K) at 0.7 K/ps, under 0.3 GPa, and another, PET-MAD, annealed them. VASP, in r²SCAN+rVV10 without spin, then relaxed each glass's atoms and volume at 0 K. The melts were cooled under a load, which was chosen to bring six trial glasses near their measured densities. So fast a quench leaves more disorder than a real glass has, and the composition may really crystallise or unmix.", "cell": "Number 6 of 6. One cell's values scatter about the glass's.", "atoms_in_the_cell": {"Ge": 25, "Se": 55, "Te": 20}, "structure": {"method": "A learned potential's quench, last relaxed in r²SCAN+rVV10 by our DFT code.", "cubic_cell_side_angstrom": 14.835, "positions_angstrom": {"Ge": [[13.31, 6.31, 5.09], [3.57, 3.76, 5.43], [3.73, 2.85, 2.55], [13.23, 2.29, 1.28], [7.58, 10.0, 10.64], [9.51, 0.22, 7.04], [12.68, 4.41, 13.06], [6.21, 13.01, 0.62], [0.89, 12.02, 4.01], [13.68, 13.87, 11.08], [10.91, 5.69, 10.83], [10.7, 9.52, 1.4], [13.54, 0.06, 4.07], [5.78, 1.52, 7.1], [11.38, 6.54, 7.4], [5.15, 10.23, 13.19], [12.55, 11.18, 13.46], [1.91, 1.08, 11.83], [12.02, 3.01, 3.31], [4.78, 4.69, 8.56], [10.65, 11.88, 10.29], [7.26, 6.14, 11.01], [3.75, 0.92, 0.15], [3.08, 11.04, 1.32], [0.49, 9.19, 5.47]], "Se": [[8.58, 12.01, 11.4], [8.56, 0.65, 9.21], [14.71, 12.52, 9.44], [5.48, 3.61, 4.0], [7.96, 13.68, 5.85], [12.0, 8.18, 5.78], [12.5, 3.94, 10.71], [8.36, 9.3, 8.5], [9.0, 8.05, 0.53], [3.63, 0.49, 2.46], [5.16, 7.9, 13.71], [12.09, 10.28, 11.31], [2.7, 3.32, 11.85], [8.89, 4.63, 10.19], [9.27, 5.63, 6.93], [13.36, 14.74, 1.72], [6.66, 0.64, 5.03], [3.15, 11.34, 13.79], [3.95, 3.31, 0.24], [3.4, 5.64, 6.84], [6.31, 0.04, 8.91], [5.58, 6.76, 9.43], [0.41, 3.31, 1.05], [8.17, 8.13, 12.04], [6.69, 3.66, 7.58], [13.73, 13.24, 13.37], [10.15, 10.18, 3.62], [11.68, 13.51, 4.62], [1.87, 3.72, 3.77], [5.27, 10.52, 10.8], [11.38, 14.17, 10.43], [5.47, 14.55, 13.82], [14.75, 9.34, 7.76], [5.95, 4.96, 12.64], [14.51, 1.25, 11.01], [11.93, 5.41, 3.35], [4.9, 12.12, 2.44], [10.76, 11.56, 0.13], [7.95, 13.94, 1.96], [1.27, 12.53, 1.72], [12.01, 2.33, 14.07], [13.41, 2.2, 5.06], [0.69, 14.1, 5.11], [1.72, 0.19, 14.0], [2.94, 8.76, 2.02], [3.17, 14.65, 10.21], [11.52, 7.56, 9.52], [9.69, 2.44, 6.24], [13.2, 5.01, 7.05], [3.29, 3.0, 9.5], [13.83, 10.62, 4.28], [3.44, 1.74, 6.74], [0.66, 7.0, 4.49], [11.01, 6.16, 13.12], [7.06, 11.13, 14.28]], "Te": [[6.31, 7.67, 5.6], [11.86, 13.79, 7.17], [1.33, 6.2, 9.73], [10.28, 11.3, 7.76], [7.7, 10.69, 3.07], [2.11, 12.39, 10.61], [9.37, 0.64, 0.42], [9.61, 2.07, 3.69], [7.13, 8.08, 2.29], [0.14, 5.4, 13.83], [6.69, 2.56, 12.55], [2.12, 8.64, 8.82], [2.71, 10.55, 5.14], [8.62, 6.6, 4.57], [7.86, 2.85, 0.23], [0.01, 7.42, 11.86], [14.33, 9.74, 14.63], [12.75, 7.95, 1.11], [2.77, 7.71, 14.53], [7.27, 10.18, 6.12]]}}, "density": {"method": "The volume that VASP's r²SCAN+rVV10 gave after the learned potential's quench.", "known_error": "It was about 4% under the measured density in 32 chalcogenide glasses and films.", "g_per_cm3": 4.43}, "thermal_conductivity": {"method": "Calculated by the harmonic theory of Allen and Feldman, in r²SCAN+rVV10 without spin, by our plane-wave PAW DFT code. That relaxed the cell's atoms again at its volume, to 0.003 eV/Å, and found its force constants by perturbation theory, at 300 eV and Γ. They were interpolated to 4×4×4 wavevectors, with the long-ranged forces of the Born charges. A mode's diffusivity sums its couplings to the others by the heat flux, and we gave that sum's delta function a Gaussian's standard deviation of 0.36 meV, which is four spacings of the lower half of the modes. The modes have Bose–Einstein statistics, and the structure is frozen at every temperature. Anharmonicity, the long free paths of sound waves, any electrons' heat and a film's interfaces are left out.", "known_error": "It usually reads low, and it failed its check on changes. For about 35 chalcogenide glasses and films at room temperature, it gave a median of about 0.75 of the measured value, and 0.6 to 1.15 for eight in ten. Most bulk selenides read about 0.7, as did Ge₂Sb₂Te₅, the best-measured film, while one laboratory's films and two Te-rich glasses mostly read high. It followed the changes among bulk Ge–Ga–Se glasses, but among like tellurides it did worse than assuming none. Other temperatures are unchecked, and many such glasses soften or crystallise below 600 K.", "at_300_k_w_per_m_k": 0.142, "along_x_y_and_z_at_300_k_w_per_m_k": [0.128, 0.132, 0.164], "by_temperature_w_per_m_k": {"100 K": 0.127, "150 K": 0.135, "200 K": 0.139, "250 K": 0.14, "300 K": 0.142, "400 K": 0.143, "500 K": 0.143, "600 K": 0.143}}, "dielectric_response": {"method": "Perturbation theory in r²SCAN+rVV10 by our DFT code, on one shifted k-point, with the ions' part from the harmonic modes at Γ. One soft mode can dominate that part in a cell.", "known_error": "These weren't checked against measurements, and defect levels in a quenched cell's gap can inflate them. In 99 chalcogenide cells the electronic constant was a median 6% above that of a method in VASP, and the static one 9%. In this cell, the program warned that the k-points may be too few for this response.", "electronic_dielectric_constant": 7.83, "static_dielectric_constant": 12.6, "mean_born_charges_e": {"Ge": 2.42, "Se": -1.23, "Te": 0.35}}, "run_times": ["r²SCAN+rVV10 relaxation, perturbation theory with a field and Allen–Feldman sums in our DFT code (100 atoms): 3,100 s on 16 vCPUs (AMD EPYC)."]}